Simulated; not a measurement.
{"formula": "BaSnSi3O9", "space_group": "P-6c2", "property": "relaxed structure and formation energy", "method": {"name": "r²SCAN", "program": "dft", "known_error": "On oxides and halides in our tests, it missed measured formation enthalpies by 0.07 eV per atom and volumes by 1% on average. Its competing phases and elements may have used one too. Put on one zero, their energies agreed within 0.13 meV per atom in nine of ten, but about one magnetic run in fifty ended in another state."}, "notes": ["A learned potential took the relaxation's first steps, and DFT finished it. No distortion of lower symmetry was looked for, except any that an order of spins or orbitals brings, so the crystal may be unstable against one.", "The values with spin–orbit coupling rest on a further run, with no atom moved. All the others leave it out.", "The hull is built from a list of measured and predicted phases of these elements, in the same method. Most of those were relaxed by a learned potential and then loosely by DFT, which in a few left the potential's cell as it was.", "A label such as O1 counts that element's sites, in the structure's order.", "The formation energy is relative to bcc Ba, grey Sn, diamond Si and O₂ molecules.", "Our list of phases has no other structure of this formula, so none was compared.", "The gap in r²SCAN is typically 20 to 30% too narrow, by our tests."], "values": {"formation_energy_eV_per_atom": -2.89, "energy_above_hull_meV_per_atom": 0, "cohesive_energy_eV_per_atom": 6.1, "band_gap_eV": 4.66, "gap_is_direct": false, "least_direct_gap_eV": 4.86, "density_g_per_cm3": 4.12, "volume_Å3_per_atom": 13.95, "magnetic_order": "none", "formation_energy_with_spin_orbit_eV_per_atom": -2.889, "band_gap_with_spin_orbit_eV": 4.66, "least_direct_gap_with_spin_orbit_eV": 4.87, "dimensions_of_bonding": 3, "is_polar": false, "nearest_neighbours_Å": {"Si–O": 1.61, "Sn–O": 2.04, "Ba–O": 2.77}, "neighbours": {"Ba": "12 O (6 at 2.77 and 6 at 3.50 Å)", "Sn": "6 O at 2.04 Å [SnO₆ octahedron, angles 85 to 92°]", "Si": "4 O (2 at 1.61, 1 at 1.64 and 1 at 1.65 Å) [SiO₄ tetrahedron, angles 105 to 113°]", "O1": "2 Si at 1.64 and 1.65 Å (132° apart) and 2 Ba at 3.50 Å", "O2": "1 Si at 1.61 Å, 1 Sn at 2.04 Å (Si–O–Sn 135°) and 1 Ba at 2.77 Å"}, "shortest_distances_of_other_pairs_Å": {"Si–Si": 3.01, "Sn–Si": 3.38, "Ba–Si": 3.79, "Ba–Sn": 3.9}, "lowest_mixture_of_other_formulas": [{"formula": "BaSi2O5", "space_group": "Pnma", "share_of_atoms": 0.571, "formation_energy_eV_per_atom": -3.175, "structure_is_from": "the Materials Project"}, {"formula": "SiO2", "space_group": "P3_221", "share_of_atoms": 0.214, "formation_energy_eV_per_atom": -3.021, "structure_is_from": "the Materials Project"}, {"formula": "SnO2", "space_group": "P4_2/mnm", "share_of_atoms": 0.214, "formation_energy_eV_per_atom": -1.869, "structure_is_from": "the Materials Project"}], "energy_above_that_mixture_meV_per_atom": -28}, "measured": ["Measured at an unlisted temperature: a = 6.728 Å and c = 9.838 Å (Choisnet et al., Journal of Solid State Chemistry, 1972; COD 1001773). The relaxed volume is 1.3% larger. In the measured cell, the relaxed fractional coordinates put every atom within 0.09 Å of its measured place. One Sn atom's 6 nearest O in the measured crystal lie at a mean of 1.96 Å, and in the relaxed one the same atoms lie at a mean of 2.04 Å. Either the calculation or the measurement may be at fault, since published coordinates are often much less sure than the cell.", "Measured: volume 13.77 Å³/atom (diffraction)."], "structure": {"cell": {"a": 6.753, "c": 9.888}, "sites": [["Ba", "2a", 0, 0, 0], ["Sn", "2c", "1/3", "2/3", 0], ["Si", "6k", 0.4479, 0.0503, 0.25], ["O", "6k", 0.4173, 0.2774, 0.25], ["O", "12l", 0.0873, 0.41, 0.1144]], "relaxed_in": "r²SCAN", "before_relaxation": {"source": "a measured one from the Crystallography Open Database", "space_group": "P-6c2", "cell": {"a": 6.728, "c": 9.838}, "sites": [["Ba", "2a", 0, 0, 0], ["Sn", "2c", "1/3", "2/3", 0], ["Si", "6k", 0.4517, 0.0483, 0.25], ["O", "6k", 0.4167, 0.2743, 0.25], ["O", "12l", 0.0907, 0.4203, 0.109]]}}, "notes_on_the_results": {"notes": ["Through its 12 O, Ba shares faces with 2 Ba, edges with 3 Sn and 6 Si, and corners with 6 Si. Through its 6 O, Sn shares edges with 3 Ba, and corners with 6 Si. Through its 4 O, Si shares edges with 2 Ba, and corners with 2 Ba, 2 Sn and 2 Si (Si–O–Si 132°).", "The relaxed crystal is itself among the listed phases, one from the Materials Project, and the Materials Project or the COD lists a sample in its space group.", "No moments survive from a start with parallel spins.", "The band gap is indirect, from M to Γ. The least direct gap lies at Γ."]}, "run_times": {"relaxation_and_ground_state": ["r²SCAN single point, 2 runs (28 atoms): 15 s (18 k-points) and 34 s (48 k-points, spin-polarised) on 4 vCPUs (Intel Xeon).", "r²SCAN single point (28 atoms, 144 k-points): 3 s on one H100 GPU.", "r²SCAN relaxation (28 atoms, 48 k-points, 4 steps): 33 s on 4 vCPUs (Intel Xeon Platinum 8488C).", "r²SCAN single point with band energies, 2 runs (28 atoms, 48 k-points): 23 s (bands at 33 k-points) and 27 s (bands at 11 k-points) on 4 vCPUs.", "r²SCAN+SOC single point with band energies (28 atoms, 18 k-points, bands at 9 k-points): 56 s on 4 vCPUs (Intel Xeon 6975P-C).", "Together these used 13 vCPU-minutes and 3 s of an H100."]}}